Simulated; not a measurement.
{"formula": "CaPdO3", "space_group": "Imma", "property": "electric field gradients and quadrupole couplings", "method": {"name": "r²SCAN", "program": "dft", "known_error": "In our tests on 74 crystals, 83 quadrupole couplings of various elements lay typically 10% from the measured ones, and within 25% four times in five, though small ones can be far off."}, "notes": ["The gradients are for atoms at rest. Vzz is the tensor's principal value of largest size. A coupling is the size of eQVzz/h, for the isotope's tabulated quadrupole moment Q (Stone, IAEA, INDC(NDS)-0833, 2021). A site's number counts its element's sites in the structure's order."], "caution": "Some of these results are doubtful; see the notes after them.", "structure": {"cell": {"a": 5.409, "b": 7.713, "c": 5.548}, "sites": [["Ca", "4e", 0, 0.25, 0.4841], ["Pd", "4a", 0, 0, 0], ["O", "4e", 0, 0.25, 0.8912], ["O", "8g", 0.25, 0.0665, 0.25]], "relaxed_in": "r²SCAN", "starting_structure": "a calculated one from the Open Quantum Materials Database"}, "values": {"sites": {"Ca": {"Vzz_1e21_V_per_m2": -3.18, "asymmetry": 0.45, "isotope": "43Ca", "quadrupole_coupling_size_MHz": 3.14, "highest_NQR_line_MHz": 0.659}, "Pd": {"Vzz_1e21_V_per_m2": null}, "O1": {"Vzz_1e21_V_per_m2": 16.1, "asymmetry": 0.56, "Vzz_axis": "along b", "isotope": "17O", "quadrupole_coupling_size_MHz": 9.99, "highest_NQR_line_MHz": 2.84}, "O2": {"Vzz_1e21_V_per_m2": 16.3, "asymmetry": 0.51, "Vzz_axis": "at 15° to its shortest bond (to Pd)", "isotope": "17O", "quadrupole_coupling_size_MHz": 10.1, "highest_NQR_line_MHz": 2.89}}}, "ground_state": {"method": "r²SCAN", "program": "dft", "energy_above_hull_meV_per_atom": 86, "magnetic_order": "none"}, "notes_on_the_results": {"notes": ["In 10²¹ V/m², Vzz comes out as +4.61 (asymmetry 0.94) at Pd. That isn't given as a value, since it's what is left of large parts that cancel, on which our codes have disagreed.", "By Löwdin's projections, O1's p orbital along the axis of Vzz holds 1.39 electrons, and the two across it 1.76 each on average; O2's p orbital along the axis of Vzz holds 1.39 electrons, and the two across it 1.77 each on average. These counts move charge from anions to cations, so they compare only between sites with like neighbours, and to about 0.03 electron. In our tests such counts followed large changes of a gradient, but not always those of about 10%.", "Where the asymmetry is near 1, Vzz's sign and axis say little.", "The remaining notes are on the crystal's structure and ground state.", "The crystal lies 86 meV per atom above another structure of this formula, one built by analogy with a form of CaRhO₃, in space group P2_1/m.", "In r²SCAN, a gap as narrow as this crystal's is often half the real one, or less."]}, "run_times": {"this_property": ["r²SCAN single point with electric field gradients (10 atoms, 7×7×7 k-mesh): 17 s on 4 vCPUs (Intel Xeon).", "r²SCAN single point (10 atoms, 7×7×7 k-mesh): 24 s on 4 vCPUs (Intel Xeon).", "Together these used 2.7 vCPU-minutes."]}}